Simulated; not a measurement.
{"formula": "ZnGeP2", "space_group": "I-42d", "property": "the elastic constants, and the bulk, shear and Young's moduli", "method": {"name": "small strains, starting from the crystal as relaxed in rVV10", "program": "VASP 6.6.1", "run_in": "rVV10", "as_run": ["VASP strained the relaxed crystal, in rVV10."], "in_general": "The cell is strained slightly along each independent direction, its atoms are relaxed, and the elastic constants are read from the stresses, in the ground state's own method and magnetic order. The moduli are Hill's means for a dense polycrystal at 0 K. They say how a perfect crystal gives at first, and nothing of when it yields or breaks. Our DFT code, VASP or ABINIT gives the forces and stresses, and our own scripts fit the constants to them. Outside our DFT code they also relax the atoms, and they correct VASP's stress for its cutoff."}, "notes": ["VASP strained the relaxed crystal, in rVV10."], "values": {"bulk_modulus_in_GPa": 73, "shear_modulus_in_GPa": 48, "Young's_modulus_in_GPa": 117}, "structure": {"cell": {"a": 5.525, "c": 10.902}, "sites": [["Zn", "4a", 0, 0, 0], ["Ge", "4b", 0, 0, 0.5], ["P", "8d", 0.2523, 0.25, 0.125]], "relaxed_in": "rVV10", "starting_structure": "a measured one from the Crystallography Open Database"}, "notes_on_the_results": {"notes": ["Elastic constants in GPa (atoms relaxed under strains of about 1%, x along a and y in the plane of a and b): C₁₁ = 117, C₁₂ = 49.9, C₁₃ = 51.2, C₃₃ = 116, C₄₄ = 61.4, C₆₆ = 60.4.", "A polycrystal, by Hill's mean: bulk modulus 72.7 GPa, shear modulus 47.6 GPa, Young's modulus 117 GPa, Poisson's ratio 0.23."]}, "run_times": {"this_calculation": ["The learned potential PET-OMat, finite-difference Hessian to precondition DFT's relaxation, 4 runs (8 atoms): 9 s each on 4 vCPUs (AMD EPYC), summing to 36 s.", "VASP, rVV10 relaxation in a fixed cell for the elastic constants, 4 runs (8 atoms, 392 k-points): from 2.7 min to 4.5 min (both of those: 3 steps) on 16 vCPUs (AMD EPYC), summing to 14 min.", "Together these used 3.8 vCPU-hours."]}}